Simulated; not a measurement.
{"material": "amorphous As₂₉Ge₁₅S₄₆Te₁₀", "family": "infrared chalcogenide glasses", "design": {"base": "S", "second": "As", "second_percent": 29, "third": "Te", "third_percent": 10, "fourth": "Ge", "fourth_percent": 15}, "nominal_atomic_percent": {"As": 29.0, "Ge": 15.0, "S": 46.0, "Te": 10.0}, "method": "One cell of this glass, which learned potentials quenched from the melt and DFT then relaxed. One cell's values scatter about the glass's. The melts were cooled under a load, which was chosen to bring six trial glasses near their measured densities. So fast a quench leaves more disorder than a real glass has, and the composition may really crystallise or unmix. VASP then calculated the cells in r²SCAN+rVV10 at one k-point, without spin. A cell counts as relaxed if no force is over 0.15 eV/Å. A learned potential proposes how the ions follow a strain or a field, and directions in which it slides are pinned. That can leave one cell's modulus a fifth too high. The moduli are Voigt's averages, an upper bound. Neighbours are counted within 0.4 Å of the sum of their covalent radii but not across four-membered rings, and their means are over the atoms. The mean bond length averages each kind of bond's median. The formation energy is from the elements' crystals and molecules, whose runs had their own cutoff and k-meshes, with no correction. The electrons' responses are plain r²SCAN's. The spectrum is of independent electrons on a finer mesh, with the empty bands raised by HSE06's shift. Tauc's line is fitted where α is 100,000 to 400,000 per cm. The index is at 1550 nm, from that spectrum alone. The index leaves out the defects' absorption, below the Tauc gap or under 0.25 eV in r²SCAN. A nearly gapless cell's index can be a fifth from the others'.", "check_against_measurements": {"summary": "Against measurements on chalcogenide films and glasses, this method's mean error, and its root-mean-square error in a change, were: density 3% low and 4% (32 cases, and 1 with no value); Young's modulus 14% low and 20% (32 cases); index 7% high and 11% (18 cases); dielectric constant κ 4% high and 24% (8 cases, and 2 with no value); Tauc gap 22% low and 29% (27 cases). Over amorphous materials of all sorts, they were 1% high and 2% for 50 bond lengths, and 1% high and 13% for 53 coordination numbers. Between like materials the Tauc gap did no better than predicting no change. There were too few cases to judge dielectric constant κ. No formation energy or thermal conductivity was compared.", "properties": {"density": {"bar": "met", "least_change_taken_as_resolved": "10%"}, "Young's modulus": {"bar": "missed, with an error in a change of 20%, against a bar of 13% and 44% for predicting no change", "least_change_taken_as_resolved": "22%"}, "refractive index": {"bar": "missed, with an error in a change of 11%, against a bar of 3.5% and 22% for predicting no change", "least_change_taken_as_resolved": "13%"}, "mean bond length": {"bar": "missed, with an error in a change of 2.7% among films, against a bar of 2% and 22% for predicting no change", "least_change_taken_as_resolved": "4%"}, "mean coordination number": {"bar": "missed, with an error in a change of 13% (15% among films), against a bar of 10% and 69% for predicting no change", "least_change_taken_as_resolved": "17%"}}, "failed": {"Tauc gap, between like materials": "an error in a change of 29%, against a bar of 9% and 24% for predicting no change"}}, "atoms_in_the_cell": {"As": 28, "Ge": 15, "S": 45, "Te": 10}, "density_g_per_cm3": 3.634, "youngs_modulus_gpa": 21.615, "mean_coordination": 2.592, "mean_bond_length_angstrom": 2.35, "formation_energy_ev_per_atom": -0.125, "static_dielectric_constant": 9.745, "refractive_index": 2.696, "tauc_gap_ev": 1.417, "bulk_modulus_gpa": 17.207, "shear_modulus_gpa": 8.374, "electronic_dielectric_constant": 6.931, "hse06_gap_between_levels_at_gamma_ev": 1.276, "failures": [], "structure_from_the_learned_potential": {"cubic_cell_side_angstrom": 13.835, "positions_angstrom": {"As": [[4.583, 7.1, 2.746], [1.376, 9.686, 1.992], [5.796, 6.246, 6.523], [3.428, 12.771, 10.014], [12.668, 9.577, 4.313], [5.881, 5.047, 10.39], [13.077, 10.926, 2.332], [4.175, 7.521, 7.993], [0.549, 13.415, 12.082], [10.251, 4.818, 5.939], [12.096, 9.206, 8.316], [11.43, 10.949, 12.244], [12.571, 2.815, 0.399], [5.868, 10.126, 10.234], [12.546, 12.727, 13.532], [3.995, 11.236, 0.832], [5.96, 0.584, 8.217], [6.436, 4.375, 8.021], [13.605, 9.176, 10.322], [5.134, 4.657, 2.322], [6.622, 11.675, 3.179], [12.387, 11.468, 7.319], [4.192, 2.302, 8.782], [9.688, 4.96, 10.846], [4.43, 10.495, 3.204], [13.555, 13.056, 3.661], [6.742, 0.479, 10.568], [9.222, 11.166, 13.419]], "Ge": [[8.87, 9.314, 2.457], [8.831, 4.738, 7.99], [2.882, 4.28, 0.022], [3.096, 13.736, 2.962], [6.077, 1.018, 4.084], [13.242, 3.112, 6.178], [0.461, 1.989, 12.617], [2.385, 5.031, 6.348], [2.163, 6.349, 2.964], [6.279, 8.778, 13.664], [7.949, 3.075, 3.029], [0.177, 5.208, 11.972], [10.843, 0.294, 12.507], [11.229, 1.932, 3.814], [1.41, 9.394, 7.327]], "S": [[4.972, 13.415, 11.563], [0.158, 3.296, 10.826], [6.68, 8.363, 11.485], [9.319, 6.546, 9.223], [9.736, 11.235, 1.8], [2.64, 5.913, 8.365], [3.291, 8.787, 6.298], [12.508, 1.084, 6.787], [6.52, 12.916, 5.068], [6.14, 10.984, 0.07], [12.758, 5.001, 0.008], [11.646, 0.039, 2.723], [1.074, 6.121, 4.936], [10.843, 2.488, 12.781], [8.889, 13.415, 13.322], [7.649, 4.895, 11.821], [7.356, 5.12, 2.48], [3.05, 11.91, 4.236], [13.493, 8.059, 7.002], [7.508, 9.781, 4.147], [2.538, 0.93, 9.502], [8.149, 7.974, 0.802], [11.279, 11.016, 5.322], [1.868, 9.403, 9.498], [4.409, 13.43, 1.191], [5.085, 4.499, 0.092], [12.133, 4.756, 7.189], [5.073, 2.944, 10.795], [1.066, 0.32, 2.163], [1.536, 3.009, 6.798], [10.062, 3.252, 2.464], [1.982, 4.293, 2.087], [4.391, 4.903, 5.365], [6.946, 1.356, 2.044], [2.578, 2.166, 13.308], [13.051, 3.203, 3.975], [0.492, 7.603, 2.124], [4.339, 7.888, 0.609], [10.82, 13.7, 10.283], [9.585, 3.185, 9.414], [4.755, 12.559, 8.203], [2.233, 5.898, 12.495], [7.356, 2.563, 5.149], [0.721, 11.423, 6.647], [3.923, 1.606, 4.158]], "Te": [[10.173, 1.44, 6.167], [8.004, 11.847, 10.406], [12.199, 8.832, 13.568], [13.22, 13.696, 9.762], [8.797, 11.433, 7.792], [10.842, 7.75, 3.362], [6.938, 9.247, 8.004], [0.971, 9.781, 13.229], [9.835, 7.466, 5.938], [12.977, 6.622, 10.136]]}}, "structure_relaxed_by_dft": {"cubic_cell_side_angstrom": 13.923, "positions_angstrom": {"As": [[4.616, 7.159, 2.81], [1.378, 9.811, 1.945], [5.739, 6.273, 6.658], [3.532, 12.806, 10.055], [12.825, 9.719, 4.395], [5.965, 5.031, 10.378], [13.16, 11.038, 2.346], [4.108, 7.396, 8.19], [0.538, 13.55, 12.223], [10.299, 4.964, 5.981], [12.113, 9.28, 8.363], [11.51, 11.144, 12.301], [12.71, 2.876, 0.462], [5.99, 9.963, 10.19], [12.606, 12.899, 13.677], [4.035, 11.278, 0.888], [6.014, 0.478, 8.221], [6.577, 4.356, 8.032], [13.646, 9.171, 10.41], [5.173, 4.715, 2.321], [6.673, 11.796, 3.183], [12.524, 11.563, 7.423], [4.249, 2.243, 8.757], [9.749, 5.013, 11.003], [4.461, 10.598, 3.264], [13.663, 13.171, 3.692], [6.888, 0.31, 10.53], [9.252, 11.35, 13.414]], "Ge": [[8.945, 9.451, 2.451], [8.958, 4.878, 8.094], [2.877, 4.363, 0.035], [3.131, 13.848, 2.974], [6.12, 1.05, 4.079], [13.271, 3.096, 6.227], [0.48, 2.038, 12.742], [2.356, 4.931, 6.343], [2.197, 6.422, 3.013], [6.341, 8.838, 13.781], [7.988, 3.107, 2.981], [0.155, 5.24, 12.046], [10.93, 0.401, 12.632], [11.239, 1.932, 3.865], [1.404, 9.347, 7.397]], "S": [[5.091, 13.456, 11.583], [0.17, 3.307, 10.926], [6.761, 8.316, 11.642], [9.304, 6.637, 9.451], [9.803, 11.351, 1.722], [2.445, 5.749, 8.366], [3.312, 8.713, 6.443], [12.432, 1.133, 6.916], [6.585, 13.036, 5.078], [6.184, 11.052, 0.097], [12.899, 5.059, 0.052], [11.734, 0.045, 2.76], [1.08, 6.126, 4.946], [10.929, 2.587, 12.964], [8.931, 13.585, 13.353], [7.68, 4.617, 11.835], [7.404, 5.154, 2.401], [3.08, 12.029, 4.275], [13.501, 8.092, 7.08], [7.585, 9.92, 4.147], [2.62, 0.873, 9.537], [8.222, 8.051, 0.854], [11.456, 11.179, 5.388], [1.801, 9.379, 9.601], [4.442, 13.498, 1.204], [5.08, 4.635, 0.075], [12.254, 4.869, 7.143], [4.959, 3.017, 10.787], [1.094, 0.339, 2.181], [1.502, 2.861, 6.681], [10.12, 3.273, 2.48], [1.982, 4.376, 2.099], [4.383, 4.845, 5.413], [6.965, 1.372, 2.027], [2.6, 2.227, 13.442], [13.087, 3.157, 4.014], [0.526, 7.729, 2.196], [4.376, 7.988, 0.675], [10.976, 13.828, 10.43], [9.88, 3.338, 9.435], [4.789, 12.537, 8.228], [2.211, 5.953, 12.561], [7.369, 2.637, 5.109], [0.781, 11.389, 6.705], [3.959, 1.639, 4.165]], "Te": [[10.136, 1.483, 6.201], [8.132, 11.812, 10.231], [12.182, 9.005, 13.696], [13.338, 13.758, 9.878], [9.158, 11.768, 7.768], [10.943, 7.931, 3.428], [6.793, 8.947, 8.009], [0.878, 9.794, 13.266], [9.777, 7.598, 5.938], [12.988, 6.626, 10.219]]}}, "run_times": ["melt and quench on a learned NEP in LAMMPS, and an anneal on PET-MAD-S 1.6, 6 runs (98 to 102 atoms): 821 to 1,360 s each on 4 vCPUs (AMD EPYC, Intel Xeon).", "r²SCAN+rVV10 relaxation in VASP, 6 runs (98 to 102 atoms): 446 to 1,208 s each on 16 vCPUs (AMD EPYC, Intel Xeon).", "r²SCAN response to a field in VASP, 4 runs (98 to 102 atoms): 2,306 to 3,555 s each on 16 vCPUs (AMD EPYC).", "r²SCAN+rVV10 force constants in VASP, 4 runs (98 to 102 atoms): 421 to 1,080 s each on 16 vCPUs (AMD EPYC, Intel Xeon).", "r²SCAN+rVV10 elastic constants in VASP, 5 runs (98 to 102 atoms): 851 to 1,665 s each on 16 vCPUs (AMD EPYC, Intel Xeon).", "HSE06 levels in VASP, 4 runs (98 to 102 atoms): 184 to 205 s each on 16 vCPUs (AMD EPYC).", "r²SCAN optical spectrum in VASP, 4 runs (98 to 102 atoms): 504 to 1,089 s each on 16 vCPUs (AMD EPYC).", "r²SCAN+rVV10 elastic constants in VASP, with no result: 1,931 s on 16 vCPUs (Intel Xeon)."]}